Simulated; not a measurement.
{"formula": "Ni2GaSe2S", "space_group": "Cc", "property": "phonon spectrum", "method": {"name": "harmonic phonons by finite displacements in r²SCAN", "program": "The DFT code for the forces and phonopy 4.13 for the interpolation, with our own scripts for the force constants and sums", "known_error": "In our tests on crystals that r²SCAN makes magnetic metals, the highest optical frequency at Γ, without any longitudinal shift, was typically 4% from the measured one and at worst 19% (12 crystals), but it gave a stable ferromagnet (hcp Co) a large imaginary mode in two programs."}, "notes": ["The force constants are from frozen waves at 6 distinct wavevectors, on a superlattice that is at least 12 Å across.", "The electrons are smeared by 0.15 eV, which weakens any anomaly that comes from the Fermi surface.", "The sums over the modes are given whether or not the crystal survives to each temperature, and leave out anharmonicity, thermal expansion, the electrons' part and the spins' part.", "The k-points can move a metal's low modes far: in our tests a denser mesh raised one by half in one metal, and made a large imaginary one real in another.", "The spectrum is that of this magnetic state, and weak moments that the real metal lacks could hide an instability.", "An instability that the Fermi surface causes between the calculated wavevectors could be missed, as could a weak one to a uniform strain.", "The Debye temperature is that of a Debye spectrum with the same mean frequency, and can lie far from the usual one, which rests on the sound waves.", "The dispersion's lines are in the reciprocal axes of the conventional cell, and run from Γ up to the wave that doubles the primitive cell. A point with * is interpolated, which is least sure for the lowest branches, and can make a real mode imaginary.", "Wavevectors q are in the reciprocal axes of the conventional cell. After ≡ comes the shortest equivalent one.", "The remaining notes are on the crystal's structure and ground state.", "r²SCAN can give a metal moments that are too large, or that the real one lacks, and can choose the wrong order."], "caution": "Some of these results are doubtful; see the notes after them.", "values": {"has_imaginary_modes": false, "highest_frequency_cm-1": 374, "optical_frequencies_at_gamma_cm-1": [59, 66, 78, 83, 90, 97, 98, 100, 120, 122, 161, 170, 170, 180, 180, 190, 194, 204, 209, 213, 223, 229, 230, 233, 240, 254, 256, 311, 315, 335, 339, 363, 370], "frequencies_at_zone_boundary_cm-1": {"q = (0, 0, 1/2)": [44, 44, 51, 51, 77, 77, 89, 89, 101, 101, 115, 115, 124, 124, 168, 168, 179, 179, 193, 193, 206, 206, 219, 219, 230, 230, 237, 237, 255, 255, 315, 315, 334, 334, 367, 367], "q = (1/2, 1/2, 0)": [49, 58, 63, 67, 76, 78, 87, 91, 104, 106, 112, 120, 123, 132, 155, 158, 166, 173, 194, 198, 206, 209, 217, 222, 230, 233, 237, 241, 255, 257, 313, 316, 334, 338, 362, 374], "q = (1, 0, 0) ≡ (0, 1, 0)": [52, 54, 66, 69, 75, 77, 88, 91, 92, 94, 101, 104, 126, 127, 160, 161, 174, 187, 197, 203, 206, 215, 218, 221, 225, 231, 235, 239, 252, 252, 311, 316, 336, 340, 362, 369], "q = (1/2, 1/2, 1/2)": [53, 63, 67, 70, 72, 77, 80, 86, 90, 100, 101, 112, 132, 142, 149, 160, 170, 174, 200, 201, 210, 215, 220, 225, 228, 232, 235, 240, 255, 257, 315, 315, 333, 333, 367, 369], "q = (1, 0, 1/2) ≡ (0, 1, 1/2)": [66, 66, 76, 76, 84, 84, 88, 88, 97, 97, 105, 105, 134, 134, 147, 147, 172, 172, 196, 196, 205, 205, 225, 225, 229, 229, 237, 237, 253, 253, 317, 317, 336, 336, 366, 366]}, "dispersion_cm-1": {"(ζ, 0, 0)": {"ζ = 0": [0, 0, 0, 59, 66, 78, 83, 90, 97, 98, 100, 120, 122, 161, 170, 170, 180, 180, 190, 194, 204, 209, 213, 223, 229, 230, 233, 240, 254, 256, 311, 315, 335, 339, 363, 370], "ζ = 1/2*": [47, 48, 65, 69, 82, 83, 86, 88, 91, 103, 115, 119, 121, 148, 150, 156, 171, 171, 194, 198, 206, 209, 218, 221, 231, 232, 236, 240, 255, 256, 313, 316, 334, 338, 362, 374], "ζ = 1": [52, 54, 66, 69, 75, 77, 88, 91, 92, 94, 101, 104, 126, 127, 160, 161, 174, 187, 197, 203, 206, 215, 218, 221, 225, 231, 235, 239, 252, 252, 311, 316, 336, 340, 362, 369]}, "(0, ζ, 0)": {"ζ = 0": [0, 0, 0, 59, 66, 78, 83, 90, 97, 98, 100, 120, 122, 161, 170, 170, 180, 180, 190, 194, 204, 209, 213, 223, 229, 230, 233, 240, 254, 256, 311, 315, 335, 339, 363, 370], "ζ = 1/2*": [27, 45, 59, 68, 74, 79, 82, 87, 90, 99, 103, 110, 119, 147, 160, 163, 177, 189, 194, 197, 206, 213, 215, 222, 227, 231, 234, 239, 253, 255, 311, 316, 335, 339, 362, 369], "ζ = 1": [52, 54, 66, 69, 75, 77, 88, 91, 92, 94, 101, 104, 126, 127, 160, 161, 174, 187, 197, 203, 206, 215, 218, 221, 225, 231, 235, 239, 252, 252, 311, 316, 336, 340, 362, 369]}, "(0, 0, ζ)": {"ζ = 0": [0, 0, 0, 59, 66, 78, 83, 90, 97, 98, 100, 120, 122, 161, 170, 170, 180, 180, 190, 194, 204, 209, 213, 223, 229, 230, 233, 240, 254, 256, 311, 315, 335, 339, 363, 370], "ζ = 1/4*": [25, 28, 55, 62, 64, 79, 80, 90, 90, 102, 103, 120, 120, 151, 169, 169, 179, 180, 191, 193, 205, 210, 215, 222, 230, 230, 234, 240, 254, 255, 312, 316, 334, 337, 365, 369], "ζ = 1/2": [44, 44, 51, 51, 77, 77, 89, 89, 101, 101, 115, 115, 124, 124, 168, 168, 179, 179, 193, 193, 206, 206, 219, 219, 230, 230, 237, 237, 255, 255, 315, 315, 334, 334, 367, 367]}}, "density_of_states": {"bin_width_cm-1": 20, "percent_of_modes": [0, 1, 4, 10, 12, 7, 2, 5, 7, 6, 8, 14, 6, 0, 0, 6, 6, 0, 6]}, "mean_frequency_cm-1": 184, "mean_frequency_by_element_cm-1": {"Ni": 159, "Ga": 175, "Se": 164, "S": 286}, "debye_temperature_of_the_mean_frequency_K": 353, "widest_gap_cm-1": 54, "branch_groups": [{"branches": 28, "range_cm-1": [0, 241], "kinetic_energy_percent": {"Se": 39, "Ni": 39, "Ga": 17}}, {"branches": 2, "range_cm-1": [252, 257], "kinetic_energy_percent": {"Ga": 51, "Se": 46}}, {"branches": 2, "range_cm-1": [311, 317], "kinetic_energy_percent": {"S": 77, "Ni": 19}}, {"branches": 2, "range_cm-1": [333, 340], "kinetic_energy_percent": {"S": 71, "Ni": 27}}, {"branches": 2, "range_cm-1": [361, 374], "kinetic_energy_percent": {"S": 79, "Ga": 13}}], "zero_point_energy_meV_per_atom": 34.3, "vibrational_free_energy_meV_per_atom": {"50 K": 34, "100 K": 30, "200 K": 11, "298 K": -18, "600 K": -148, "1000 K": -381}, "vibrational_entropy_J_per_K_mol_atoms": {"50 K": 3.7, "100 K": 11.1, "200 K": 23.8, "298 K": 32.6, "600 K": 49.3, "1000 K": 61.9}, "isochoric_heat_capacity_J_per_K_mol_atoms": {"50 K": 7.0, "100 K": 14.7, "200 K": 21.1, "298 K": 23.1, "600 K": 24.4, "1000 K": 24.8}, "isochoric_specific_heat_at_298_K_J_per_g_K": 0.367, "mean_on_site_force_constant_N_per_m": {"Ni": 109, "Ga": 156, "Se": 147, "S": 173}, "rms_displacement_along_one_axis_at_298_K_Å": {"Ni": 0.109, "Ga": 0.101, "Se": 0.095, "S": 0.1}, "rms_displacement_along_one_axis_at_0_K_Å": {"Ni": 0.049, "Ga": 0.044, "Se": 0.041, "S": 0.05}, "rms_displacement_by_axis_at_298_K_Å": {"Ni": {"a": 0.102, "b": 0.118, "c": 0.106}, "Ga": {"a": 0.104, "b": 0.098, "c": 0.1}, "Se": {"a": 0.095, "b": 0.094, "c": 0.094}, "S": {"a": 0.102, "b": 0.097, "c": 0.101}}}, "structure": {"cell": {"a": 6.968, "b": 11.283, "c": 6.484, "beta": 112.04}, "sites": [["Ni", "4a", 0, 0.0624, 0], ["Ni", "4a", 0.0167, 0.2248, 0.5195], ["Ga", "4a", 0.0077, 0.4118, 0.0106], ["Se", "4a", 0.3703, 0.0926, 0.1054], ["Se", "4a", 0.375, 0.2628, 0.623], ["S", "4a", 0.3606, 0.4187, 0.1262]], "relaxed_in": "r²SCAN", "starting_structure": "a calculated one from the Open Quantum Materials Database"}, "ground_state": {"method": "r²SCAN", "program": "dft", "energy_above_hull_meV_per_atom": 71, "magnetic_order": "antiferromagnetic"}, "notes_on_the_results": {"notes": ["The zone's boundary is listed only where a wave doubles the cell. The softest mode there has 39% of its kinetic energy on Se, 33% on Ni and 19% on Ga, and moves the atoms mostly along a.", "It's calculated as a metal, without LO–TO splitting, so if the real crystal has a gap, the top of each band of modes may be too low.", "The forces are those of its calculated antiferromagnetic order at 0 K.", "The remaining notes are on the crystal's structure and ground state.", "The ground state's bands, in r²SCAN, touch or overlap only slightly, and that functional can close a real gap."]}, "run_times": {"this_property": ["r²SCAN single point, 163 runs (spin-polarised): from 56 s (12 atoms, 256 k-points) to 7.9 min (24 atoms, 128 k-points) on 16 vCPUs (Intel Xeon), summing to 11 h.", "phonopy, phonon spectrum and thermal properties from given force constants (12 atoms): 3 s on 4 vCPUs (Intel Xeon).", "phonopy, phonon density of states from given force constants (12 atoms): 2 s on 4 vCPUs (Intel Xeon).", "phonopy, phonon dispersion from given force constants (12 atoms): 2 s on 4 vCPUs (Intel Xeon).", "Together these used 176 vCPU-hours."]}}